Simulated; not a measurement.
{"formula": "LaNi2Sn", "space_group": "Pmma", "property": "Bader charges", "method": {"name": "r²SCAN, with Bader's analysis of the density", "program": "our DFT code", "known_error": "In our tests on over 100 crystals, our DFT code's and VASP's mean charges of an element differed by 0.01 e in the median, and by about 0.3 e at most, in perchlorates, where our DFT code's match a calculation with all the electrons."}, "notes": ["A Bader charge is not an oxidation state: in a salt it's usually smaller, and in an alloy it also counts how the atoms share the space.", "Our own script averages the atoms' charges, and gives any maximum of the density on a bond between two like atoms of a non-metal or metalloid to those atoms.", "Electrons between the atoms, as in an electride, count as an atom's unless the density has a maximum there.", "The values leave out spin–orbit coupling."], "caution": "The crystal's structure or ground state is in some doubt; see the notes after the results.", "structure": {"cell": {"a": 5.36, "b": 4.102, "c": 7.195}, "sites": [["La", "2e", 0.25, 0, 0.2804], ["Ni", "2b", 0, 0.5, 0], ["Ni", "2e", 0.25, 0, 0.905], ["Sn", "2f", 0.25, 0.5, 0.6873]], "relaxed_in": "r²SCAN", "starting_structure": "a calculated one from the Alexandria database"}, "values": {"mean_charges_e": {"La": 1.39, "Ni": -0.43, "Sn": -0.53}, "mean_basin_volumes_Å3": {"La": 22.6, "Ni": 14.2, "Sn": 28.2}}, "ground_state": {"method": "r²SCAN", "program": "our DFT code", "energy_above_hull_meV_per_atom": 21, "magnetic_order": "none"}, "notes_on_the_results": {"notes": ["The remaining notes are on the crystal's structure and ground state.", "Learned potentials relaxed some other structures of this formula and put them higher, and DFT didn't calculate them, so one may still be lower."]}, "run_times": {"this_property": ["Our DFT code, r²SCAN single point with Bader charges (8 atoms, 540 k-points): 42 s on 4 vCPUs (AMD EPYC)."]}}